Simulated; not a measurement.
{"formula": "Rb2SrCd2O4", "space_group": "C2/m", "property": "Bader charges", "method": {"name": "r²SCAN, with Bader's analysis of the density", "program": "our DFT code", "known_error": "In our tests on over 100 crystals, our DFT code's and VASP's mean charges of an element differed by 0.01 e in the median, and by about 0.3 e at most, in perchlorates, where our DFT code's match a calculation with all the electrons."}, "notes": ["Sites are numbered by element in the order of the structure's list, and are given only where an element's atoms differ by 0.05 e or more.", "A Bader charge is not an oxidation state: in a salt it's usually smaller, and in an alloy it also counts how the atoms share the space.", "Our own script averages the atoms' charges, and gives any maximum of the density on a bond between two like atoms of a non-metal or metalloid to those atoms.", "The remaining notes are on the crystal's structure and ground state.", "The gap of an oxide of Zn, Cd, In or tetravalent Sn in r²SCAN is often half the real one."], "values": {"mean_charges_e": {"Rb": 0.81, "Sr": 1.57, "Cd": 1.04, "O": -1.32}, "charges_of_unlike_sites_e": {"O1": -1.29, "O2": -1.35}, "mean_basin_volumes_Å3": {"Rb": 27.0, "Sr": 17.0, "Cd": 20.9, "O": 16.6}}, "structure": {"cell": {"a": 13.118, "b": 3.797, "c": 9.3, "beta": 129.26}, "sites": [["Rb", "4i", 0.1758, 0, 0.7821], ["Sr", "2a", 0, 0, 0], ["Cd", "4i", 0.3697, 0, 0.6289], ["O", "4i", 0.2184, 0, 0.3334], ["O", "4i", 0.4387, 0, 0.118]], "relaxed_in": "r²SCAN", "starting_structure": "a calculated one from the Alexandria database"}, "ground_state": {"method": "r²SCAN", "program": "our DFT code", "energy_above_hull_meV_per_atom": 0, "magnetic_order": "none"}, "run_times": {"this_property": ["Our DFT code, r²SCAN single point with Bader charges (9 atoms, 240 k-points): 24 s on 4 vCPUs (Intel Xeon)."]}}